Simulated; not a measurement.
{"formula": "SrAs2O6", "space_group": "P-31m", "property": "Raman spectrum", "method": {"name": "harmonic modes at Γ, from force constants, Born charges and Raman tensors by perturbation theory in r²SCAN, with Placzek's formula for a powder's areas at 532 nm and 300 K, off resonance", "program": "The DFT code, with our own scripts for the modes, their symmetries and their areas", "known_error": "In our tests on 40 insulators, half of 110 measured Raman lines were met within 1.4%, and nine in ten within 7%; the line of largest area was the one that is measured strongest in 8 of 10 crystals (whose spectra we took from memory), and no efficiency was set against a measured one."}, "notes": ["Strongest means of largest area. Widths aren't calculated, and a narrow line may stand taller.", "Only a few kinds of bond are examined in naming a mode's motion, so it may also stretch others.", "The remaining notes are on the crystal's structure and ground state.", "The gap in r²SCAN is typically 20 to 30% too narrow, by our tests."], "values": {"lines_allowed_by_symmetry": 6, "strongest_line_cm-1": 746, "strongest_line_percent_of_area": 81, "strongest_line_efficiency_1e-9_per_cm_per_sr": 210, "total_efficiency_1e-9_per_cm_per_sr": 260, "lines": [{"frequency_cm-1": 259, "symmetry": "Eg", "area_percent_of_strongest": 9, "kinetic_energy_and_motion": "O 100%"}, {"frequency_cm-1": 360, "symmetry": "A1g", "area_percent_of_strongest": 3, "kinetic_energy_and_motion": "O 100%"}, {"frequency_cm-1": 408, "symmetry": "Eg", "area_percent_of_strongest": 3, "kinetic_energy_and_motion": "As 93%"}, {"frequency_cm-1": 506, "symmetry": "Eg", "area_percent_of_strongest": 4, "kinetic_energy_and_motion": "O 95%; stretches As–O"}, {"frequency_cm-1": 746, "symmetry": "A1g", "area_percent_of_strongest": 100, "kinetic_energy_and_motion": "O 100%; stretches As–O"}, {"frequency_cm-1": 756, "symmetry": "Eg", "area_percent_of_strongest": 5, "kinetic_energy_and_motion": "O 98%; stretches As–O"}], "optical_modes_by_where_symmetry_allows_them": {"Raman": "2A1g + 4Eg", "infrared": "3A2u + 4Eu", "neither Raman nor infrared": "A1u + 2A2g"}, "mean_electronic_permittivity": 3.26}, "structure": {"cell": {"a": 4.871, "c": 5.461}, "sites": [["Sr", "1a", 0, 0, 0], ["As", "2d", "1/3", "2/3", 0.5], ["O", "6k", 0.3829, 0, 0.31]], "relaxed_in": "r²SCAN", "starting_structure": "a calculated one from the Materials Project"}, "ground_state": {"method": "r²SCAN", "program": "dft", "energy_above_hull_meV_per_atom": 0, "magnetic_order": "none"}, "notes_on_the_results": {"notes": ["In the vibration at 746 cm⁻¹, with the largest move of an atom taken as 0.1 Å, the first-order changes of length include +0.06 Å for As–O (1.84 Å long) and −0.09 Å for Sr–O (2.52 Å long).", "A separate calculation of its harmonic spectrum, by frozen waves, found no imaginary mode at its own wavevectors."]}, "run_times": {"this_property": ["r²SCAN DFPT Γ-point phonons, permittivity and Born charges with their ground state (9 atoms, 96 k-points, further k-points of its own for the field's response): 12 s on 16 vCPUs (AMD EPYC).", "r²SCAN DFPT Raman tensors and χ⁽²⁾ with their ground state (9 atoms, 48 k-points, 100-point k-mesh for the density and further k-points of its own for the field's response): 20 s on 16 vCPUs (AMD EPYC).", "Together these used 8.5 vCPU-minutes."]}}